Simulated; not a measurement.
{"formula": "La2V2N5", "space_group": "P1", "property": "altermagnetism and spin splitting", "method": {"name": "r²SCAN", "program": "dft", "known_error": "Its classing of a given order agreed with a second analysis for all 137 antiferromagnets in our tests, so it is as sure as the calculated order and structure."}, "notes": ["These values belong to the calculated collinear order, which may well not be the real one, and another order would have others.", "The remaining notes are on the crystal's structure and ground state.", "r²SCAN can choose the wrong magnetic order, or give one to a crystal that really has none."], "caution": "The crystal's structure or ground state is in some doubt; see the notes after the results.", "values": {"is_altermagnet": false, "largest_spin_moment_within_a_sphere_μB": 0.56, "best_other_order_less_best_altermagnet_meV_per_magnetic_atom": -95}, "structure": {"cell": {"a": 5.506, "b": 5.745, "c": 8.791, "alpha": 108.98, "beta": 108.02, "gamma": 90.02}, "sites": [["La", "1a", 0, 0, 0], ["La", "1a", 0.2299, 0.2492, 0.4429], ["La", "1a", 0.4988, 0.5353, 0], ["La", "1a", 0.7309, 0.7268, 0.4437], ["V", "1a", 0.1432, 0.6409, 0.2475], ["V", "1a", 0.3271, 0.9493, 0.713], ["V", "1a", 0.6419, 0.1395, 0.2443], ["V", "1a", 0.8258, 0.2979, 0.7108], ["N", "1a", 0.0092, 0.0342, 0.7201], ["N", "1a", 0.2495, 0.7204, 0.4956], ["N", "1a", 0.3283, 0.3775, 0.2047], ["N", "1a", 0.3564, 0.8886, 0.2324], ["N", "1a", 0.4766, 0.8878, 0.8967], ["N", "1a", 0.5085, 0.2217, 0.7204], ["N", "1a", 0.7471, 0.3067, 0.4933], ["N", "1a", 0.8292, 0.3627, 0.2051], ["N", "1a", 0.8575, 0.8769, 0.2327], ["N", "1a", 0.9768, 0.5462, 0.8903]], "relaxed_in": "r²SCAN", "starting_structure": "a calculated one from the Alexandria database"}, "ground_state": {"method": "r²SCAN", "program": "dft", "energy_above_hull_meV_per_atom": 11, "magnetic_order": "antiferromagnetic", "kind_of_order_is_decided_in_this_method": false}, "notes_on_the_results": {"notes": ["In the calculated order, spins are opposed in half of the V1–V3 pairs at 3.98 Å and in none of the V1–V1 pairs at 5.51 Å. An element's sites are numbered as they come in the structure. The real crystal's pattern can be another.", "It isn't an altermagnet, since a translation takes one spin's atoms to the other's, which makes the two spins' bands the same at every k-point. Of the orders that were searched, the best altermagnet lies 95 meV per magnetic atom higher.", "The remaining notes are on the crystal's structure and ground state.", "The crystal's structure is within 0.1 Å of space group Cc.", "The crystal's relaxation began in space group Ima2 with 18 atoms in the primitive cell, and didn't keep that symmetry.", "The magnetic order is undecided, since the states that were compared may fill their orbitals differently.", "The pattern of the opposed spins is in doubt, since the order that was lowest in rougher runs seems to lack a change of structure by which the ground state gained.", "Against the structure on which the magnetic orders were first compared, the lowest one's relaxation strains the crystal by up to 2.0% and shifts atoms by up to 0.30 Å.", "An earlier run with moments ended about 10 meV per atom below the ground state that is given, in a state of the electrons that the final runs didn't find again. So the crystal's energy is probably too high by about that, and the differences between its magnetic orders are in doubt.", "Without a U, the gap in r²SCAN of a compound with moments on an open d shell can be several times too narrow."]}}